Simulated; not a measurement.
{"formula": "EuIr2", "space_group": "Fd-3m", "property": "Mössbauer parameters", "of": {"nucleus": "151Eu"}, "method": {"name": "r²SCAN", "program": "dft", "known_error": "In our tests its isomer shifts missed 26 measured ones by 1.3 mm/s on average, of a range of 14."}, "notes": ["The parameters are for atoms at rest. Velocities are for the γ ray of 21.54 keV.", "The isomer shift is against EuF₃, from the density at the nucleus by a straight line that is fitted to the measured shifts of 26 sites. It spreads the shifts of Eu(II) about half as widely again as they are measured. For Eu(III) it has held only in oxides and a fluoride. Beside Cl and Br, r²SCAN left that ion partly divalent, and its shift 4 mm/s too low.", "In a metal, Eu that is really trivalent or of intermediate valence can come out too nearly divalent, with a shift that is several mm/s too low.", "The values leave out spin–orbit coupling.", "The remaining notes are on the crystal's structure and ground state.", "r²SCAN puts Eu's filled 4f levels too high, which narrows the gap of a compound of divalent Eu or closes it, and its volume can be 5% too small. It also binds trivalent Eu too weakly, by about 0.6 eV for each Eu atom beyond its usual error, in our test against measurement.", "r²SCAN can give a metal moments that are too large, or that the real one lacks, and can choose the wrong order."], "structure": {"origin_choice": 2, "cell": {"a": 7.616}, "sites": [["Eu", "8a", 0.125, 0.125, 0.125], ["Ir", "16d", 0.5, 0.5, 0.5]], "relaxed_in": "r²SCAN", "starting_structure": "a calculated one from the Materials Project"}, "values": {"sites": {"Eu": {"isomer_shift_mm_per_s": -3.7, "quadrupole_coupling_mm_per_s": 0}}}, "ground_state": {"method": "r²SCAN", "program": "dft", "energy_above_hull_meV_per_atom": 0, "magnetic_order": "ferromagnetic"}, "notes_on_the_results": {"notes": ["No hyperfine field is given, since in our tests at Eu and Gd its contact part was 3 to 8 times the whole measured field."]}, "run_times": {"this_property": ["r²SCAN single point with electric field gradients (6 atoms, 15×15×15 k-mesh, spin-polarised): 33 s on 16 vCPUs (AMD EPYC).", "r²SCAN single point with electric field gradients (6 atoms, 12×12×12 k-mesh, spin-polarised): 84 s on 4 vCPUs (AMD EPYC).", "Together these used 14 vCPU-minutes."]}}